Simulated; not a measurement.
{"series": "A free film of non-polar orthorhombic (Pbcn) ZrO2 with (011) faces, at its crystal's own lattice, bare", "what_changes": "the thickness", "about": "These values are gathered from the members' own records, and the series may have further members that aren't given here. A pair of members is compared in the methods that have both. The methods disagree on it if two put it in opposite orders, each by more than any stated margin, and it's otherwise too close to tell if one is within that margin. Signs are counted likewise. A percentage is null where the mean size is within the margin. Agreement between methods doesn't show that they're right.", "quantities": [{"quantity": "the mean surface energy of its two faces, in J/m²", "methods_and_checks": ["Single points, in VASP unless another code is named, on r²SCAN+rVV10 structures that the learned potential PET-MAD searched, at 0 K with static nuclei. One-shot HSE06 is HSE06's energy and levels on r²SCAN+rVV10's orbitals, without self-consistency. r²SCAN+rVV10's bare surface energies, as means over Wulff shapes, against 17 measured on oxides, nearly all by calorimetry on powders: 28% off on average (our mark is 25%), and 7 are too large in size; the changes between them are 79% off (mark 50%), and 37 of 49 go the right way. This missed our marks. The measurements disagree too: monoclinic ZrO2 has 3.45 J/m² by its heat of solution (Radha et al., 2009), and 1.93 by that of adsorbing water (Drazin and Castro, 2015). r²SCAN+rVV10's shifts of the outer atoms, against 18 from diffraction on TiO2, Al2O3, MgO and ZnO: 64% off on average (our mark is 40%), and 12 are too large in size; 16 of 18 have the right sign. This missed our marks. A search with twice the effort, from another seed, found a lower form, by over 0.02 J/m², in 0 of 40 bare films that keep their phase. The largest gain was 0.00 J/m², or 0% of their mean surface energy. The records give the forms so found, but a film with no such start may have missed as much."], "members": [{"member": "3 layers", "note": "It has left its phase, as it was cut. ZrO2's free Pbcn crystal isn't quite a minimum in r²SCAN+rVV10. "}, {"member": "5 layers", "note": "A film that we count as having left this phase is 0.13 J/m² lower in r²SCAN+rVV10. ZrO2's free Pbcn crystal isn't quite a minimum in r²SCAN+rVV10. Any faces with which it leaves its phase are passed over, so its faces needn't be those that it has at other thicknesses.", "r²SCAN+rVV10": 1.943, "r²SCAN": 1.717, "PBEsol": 1.595, "LDA": 1.84, "one-shot HSE06": 1.589, "HSE06": 1.587}, {"member": "7 layers", "note": "A film that we count as having left this phase is 0.08 J/m² lower in r²SCAN+rVV10. ZrO2's free Pbcn crystal isn't quite a minimum in r²SCAN+rVV10. ", "r²SCAN+rVV10": 1.884, "r²SCAN": 1.694, "PBEsol": 1.522, "LDA": 1.678, "one-shot HSE06": 1.602, "HSE06": 1.596}, {"member": "8 layers", "note": "A film that we count as having left this phase is 0.10 J/m² lower in r²SCAN+rVV10. ZrO2's free Pbcn crystal isn't quite a minimum in r²SCAN+rVV10. Any faces with which it leaves its phase are passed over, so its faces needn't be those that it has at other thicknesses.", "r²SCAN+rVV10": 1.88, "r²SCAN": 1.706, "PBEsol": 1.516, "LDA": 1.637, "one-shot HSE06": 1.63, "HSE06": 1.622}, {"member": "12 layers", "note": "A film that we count as having left this phase is 0.27 J/m² lower in r²SCAN+rVV10. ZrO2's free Pbcn crystal isn't quite a minimum in r²SCAN+rVV10. Any faces with which it leaves its phase are passed over, so its faces needn't be those that it has at other thicknesses.", "r²SCAN+rVV10": 1.934, "r²SCAN": 1.704, "PBEsol": 1.58, "LDA": 1.822, "one-shot HSE06": 1.573}], "agreement": {"margin": 0.02, "all methods": {"on_each_member's_sign": {"agree": 4, "disagree": 0}, "on_each_pair's_order": {"agree": 0, "disagree": 4, "too_close_to_tell": 2}}, "r²SCAN against r²SCAN+rVV10": {"on_each_member's_sign": {"agree": 4, "disagree": 0}, "on_each_pair's_order": {"agree": 1, "disagree": 0, "too_close_to_tell": 5}, "mean_difference": -0.205, "mean_absolute_difference_as_percent_of_the_mean_size": 10.7, "mean_absolute_difference_in_changes_between_members_as_percent_of_their_mean_size": 85.4}, "PBEsol against r²SCAN+rVV10": {"on_each_member's_sign": {"agree": 4, "disagree": 0}, "on_each_pair's_order": {"agree": 4, "disagree": 0, "too_close_to_tell": 2}, "mean_difference": -0.357, "mean_absolute_difference_as_percent_of_the_mean_size": 18.7, "mean_absolute_difference_in_changes_between_members_as_percent_of_their_mean_size": 23.4}, "LDA against r²SCAN+rVV10": {"on_each_member's_sign": {"agree": 4, "disagree": 0}, "on_each_pair's_order": {"agree": 4, "disagree": 0, "too_close_to_tell": 2}, "mean_difference": -0.166, "mean_absolute_difference_as_percent_of_the_mean_size": 8.7, "mean_absolute_difference_in_changes_between_members_as_percent_of_their_mean_size": 215.1}, "one-shot HSE06 against r²SCAN+rVV10": {"on_each_member's_sign": {"agree": 4, "disagree": 0}, "on_each_pair's_order": {"agree": 0, "disagree": 3, "too_close_to_tell": 3}, "mean_difference": -0.312, "mean_absolute_difference_as_percent_of_the_mean_size": 16.3, "mean_absolute_difference_in_changes_between_members_as_percent_of_their_mean_size": 169.5}, "HSE06 against r²SCAN+rVV10": {"on_each_member's_sign": {"agree": 3, "disagree": 0}, "on_each_pair's_order": {"agree": 0, "disagree": 1, "too_close_to_tell": 2}, "mean_difference": -0.301, "mean_absolute_difference_as_percent_of_the_mean_size": 15.8, "mean_absolute_difference_in_changes_between_members_as_percent_of_their_mean_size": 155.6}}}, {"quantity": "the film's energy over the compound's usual crystal, in meV per cation", "methods_and_checks": ["Single points, in VASP unless another code is named, on r²SCAN+rVV10 structures that the learned potential PET-MAD searched, at 0 K with static nuclei. One-shot HSE06 is HSE06's energy and levels on r²SCAN+rVV10's orbitals, without self-consistency. r²SCAN+rVV10's bare surface energies, as means over Wulff shapes, against 17 measured on oxides, nearly all by calorimetry on powders: 28% off on average (our mark is 25%), and 7 are too large in size; the changes between them are 79% off (mark 50%), and 37 of 49 go the right way. This missed our marks. The measurements disagree too: monoclinic ZrO2 has 3.45 J/m² by its heat of solution (Radha et al., 2009), and 1.93 by that of adsorbing water (Drazin and Castro, 2015). r²SCAN+rVV10's shifts of the outer atoms, against 18 from diffraction on TiO2, Al2O3, MgO and ZnO: 64% off on average (our mark is 40%), and 12 are too large in size; 16 of 18 have the right sign. This missed our marks. A search with twice the effort, from another seed, found a lower form, by over 0.02 J/m², in 0 of 40 bare films that keep their phase. The largest gain was 0.00 J/m², or 0% of their mean surface energy. The records give the forms so found, but a film with no such start may have missed as much."], "members": [{"member": "3 layers", "note": "It has left its phase, as it was cut. ZrO2's free Pbcn crystal isn't quite a minimum in r²SCAN+rVV10. ", "r²SCAN+rVV10": 1438.7, "r²SCAN": 1263.1, "PBEsol": 1189.8, "LDA": 1394.1, "one-shot HSE06": 1141.0, "HSE06": 1142.7}, {"member": "5 layers", "note": "A film that we count as having left this phase is 0.13 J/m² lower in r²SCAN+rVV10. ZrO2's free Pbcn crystal isn't quite a minimum in r²SCAN+rVV10. Any faces with which it leaves its phase are passed over, so its faces needn't be those that it has at other thicknesses.", "r²SCAN+rVV10": 1074.5, "r²SCAN": 949.7, "PBEsol": 924.8, "LDA": 1081.0, "one-shot HSE06": 870.6, "HSE06": 873.4}, {"member": "7 layers", "note": "A film that we count as having left this phase is 0.08 J/m² lower in r²SCAN+rVV10. ZrO2's free Pbcn crystal isn't quite a minimum in r²SCAN+rVV10. ", "r²SCAN+rVV10": 787.9, "r²SCAN": 706.3, "PBEsol": 681.1, "LDA": 773.1, "one-shot HSE06": 657.5, "HSE06": 659.0}, {"member": "8 layers", "note": "A film that we count as having left this phase is 0.10 J/m² lower in r²SCAN+rVV10. ZrO2's free Pbcn crystal isn't quite a minimum in r²SCAN+rVV10. Any faces with which it leaves its phase are passed over, so its faces needn't be those that it has at other thicknesses.", "r²SCAN+rVV10": 706.0, "r²SCAN": 637.4, "PBEsol": 613.9, "LDA": 689.0, "one-shot HSE06": 597.1, "HSE06": 598.3}, {"member": "12 layers", "note": "A film that we count as having left this phase is 0.27 J/m² lower in r²SCAN+rVV10. ZrO2's free Pbcn crystal isn't quite a minimum in r²SCAN+rVV10. Any faces with which it leaves its phase are passed over, so its faces needn't be those that it has at other thicknesses.", "r²SCAN+rVV10": 529.0, "r²SCAN": 466.5, "PBEsol": 475.2, "LDA": 562.3, "one-shot HSE06": 423.0}], "agreement": {"margin": 3.0, "all methods": {"on_each_member's_sign": {"agree": 5, "disagree": 0}, "on_each_pair's_order": {"agree": 10, "disagree": 0}}, "r²SCAN against r²SCAN+rVV10": {"on_each_member's_sign": {"agree": 5, "disagree": 0}, "on_each_pair's_order": {"agree": 10, "disagree": 0}, "mean_difference": -103.0, "mean_absolute_difference_as_percent_of_the_mean_size": 11.3, "mean_absolute_difference_in_changes_between_members_as_percent_of_their_mean_size": 12.9}, "PBEsol against r²SCAN+rVV10": {"on_each_member's_sign": {"agree": 5, "disagree": 0}, "on_each_pair's_order": {"agree": 10, "disagree": 0}, "mean_difference": -130.0, "mean_absolute_difference_as_percent_of_the_mean_size": 14.4, "mean_absolute_difference_in_changes_between_members_as_percent_of_their_mean_size": 20.5}, "LDA against r²SCAN+rVV10": {"on_each_member's_sign": {"agree": 5, "disagree": 0}, "on_each_pair's_order": {"agree": 10, "disagree": 0}, "mean_difference": -7.32, "mean_absolute_difference_as_percent_of_the_mean_size": 2.6, "mean_absolute_difference_in_changes_between_members_as_percent_of_their_mean_size": 8.2}, "one-shot HSE06 against r²SCAN+rVV10": {"on_each_member's_sign": {"agree": 5, "disagree": 0}, "on_each_pair's_order": {"agree": 10, "disagree": 0}, "mean_difference": -169.0, "mean_absolute_difference_as_percent_of_the_mean_size": 18.7, "mean_absolute_difference_in_changes_between_members_as_percent_of_their_mean_size": 21.9}, "HSE06 against r²SCAN+rVV10": {"on_each_member's_sign": {"agree": 4, "disagree": 0}, "on_each_pair's_order": {"agree": 6, "disagree": 0}, "mean_difference": -183.0, "mean_absolute_difference_as_percent_of_the_mean_size": 18.3, "mean_absolute_difference_in_changes_between_members_as_percent_of_their_mean_size": 25.6}}}, {"quantity": "the film's gap, in eV", "methods_and_checks": ["Single points, in VASP unless another code is named, on r²SCAN+rVV10 structures that the learned potential PET-MAD searched, at 0 K with static nuclei. One-shot HSE06 is HSE06's energy and levels on r²SCAN+rVV10's orbitals, without self-consistency. The crystals' ionisation energies in HSE06, one-shot or self-consistent, against 9 from photoemission on oxides and GaN: 7% off on average (our mark is 10%), and 3 are too large in size; the changes between them are 71% off (mark 50%), and 24 of 27 go the right way. This missed our marks. A search with twice the effort, from another seed, found a lower form, by over 0.02 J/m², in 0 of 40 bare films that keep their phase. The largest gain was 0.00 J/m², or 0% of their mean surface energy. The records give the forms so found, but a film with no such start may have missed as much. One-shot gaps are wider than self-consistent ones by 10% in TiO2, 32% in CeO2, and within 5% of them in our other compounds that had both."], "members": [{"member": "3 layers", "note": "It has left its phase, as it was cut. ZrO2's free Pbcn crystal isn't quite a minimum in r²SCAN+rVV10. ", "r²SCAN+rVV10": 4.2, "one-shot HSE06": 5.38, "HSE06": 5.29}, {"member": "5 layers", "note": "A film that we count as having left this phase is 0.13 J/m² lower in r²SCAN+rVV10. ZrO2's free Pbcn crystal isn't quite a minimum in r²SCAN+rVV10. Any faces with which it leaves its phase are passed over, so its faces needn't be those that it has at other thicknesses.", "r²SCAN+rVV10": 4.5, "one-shot HSE06": 5.73, "HSE06": 5.59}, {"member": "7 layers", "note": "A film that we count as having left this phase is 0.08 J/m² lower in r²SCAN+rVV10. ZrO2's free Pbcn crystal isn't quite a minimum in r²SCAN+rVV10. ", "r²SCAN+rVV10": 4.54, "one-shot HSE06": 5.58, "HSE06": 5.44}, {"member": "8 layers", "note": "A film that we count as having left this phase is 0.10 J/m² lower in r²SCAN+rVV10. ZrO2's free Pbcn crystal isn't quite a minimum in r²SCAN+rVV10. Any faces with which it leaves its phase are passed over, so its faces needn't be those that it has at other thicknesses.", "r²SCAN+rVV10": 4.42, "one-shot HSE06": 5.53, "HSE06": 5.36}, {"member": "12 layers", "note": "A film that we count as having left this phase is 0.27 J/m² lower in r²SCAN+rVV10. ZrO2's free Pbcn crystal isn't quite a minimum in r²SCAN+rVV10. Any faces with which it leaves its phase are passed over, so its faces needn't be those that it has at other thicknesses.", "r²SCAN+rVV10": 4.67, "one-shot HSE06": 5.89}], "agreement": {"margin": 0.05, "all methods": {"on_each_member's_sign": {"agree": 5, "disagree": 0}, "on_each_pair's_order": {"agree": 8, "disagree": 0, "too_close_to_tell": 2}}, "one-shot HSE06 against r²SCAN+rVV10": {"on_each_member's_sign": {"agree": 5, "disagree": 0}, "on_each_pair's_order": {"agree": 8, "disagree": 0, "too_close_to_tell": 2}, "mean_difference": 1.16, "mean_absolute_difference_as_percent_of_the_mean_size": 25.9, "mean_absolute_difference_in_changes_between_members_as_percent_of_their_mean_size": 46.2}, "HSE06 against r²SCAN+rVV10": {"on_each_member's_sign": {"agree": 4, "disagree": 0}, "on_each_pair's_order": {"agree": 5, "disagree": 0, "too_close_to_tell": 1}, "mean_difference": 1.01, "mean_absolute_difference_as_percent_of_the_mean_size": 22.8, "mean_absolute_difference_in_changes_between_members_as_percent_of_their_mean_size": 65.5}}}, {"quantity": "the crystal's ionisation energy through the film's faces, as their mean, in eV", "methods_and_checks": ["Single points, in VASP unless another code is named, on r²SCAN+rVV10 structures that the learned potential PET-MAD searched, at 0 K with static nuclei. One-shot HSE06 is HSE06's energy and levels on r²SCAN+rVV10's orbitals, without self-consistency. The crystals' ionisation energies in HSE06, one-shot or self-consistent, against 9 from photoemission on oxides and GaN: 7% off on average (our mark is 10%), and 3 are too large in size; the changes between them are 71% off (mark 50%), and 24 of 27 go the right way. This missed our marks. A search with twice the effort, from another seed, found a lower form, by over 0.02 J/m², in 0 of 40 bare films that keep their phase. The largest gain was 0.00 J/m², or 0% of their mean surface energy. The records give the forms so found, but a film with no such start may have missed as much. One-shot gaps are wider than self-consistent ones by 10% in TiO2, 32% in CeO2, and within 5% of them in our other compounds that had both."], "members": [{"member": "3 layers", "note": "It has left its phase, as it was cut. ZrO2's free Pbcn crystal isn't quite a minimum in r²SCAN+rVV10. "}, {"member": "5 layers", "note": "A film that we count as having left this phase is 0.13 J/m² lower in r²SCAN+rVV10. ZrO2's free Pbcn crystal isn't quite a minimum in r²SCAN+rVV10. Any faces with which it leaves its phase are passed over, so its faces needn't be those that it has at other thicknesses.", "r²SCAN+rVV10": 6.65, "one-shot HSE06": 7.4, "HSE06": 7.37}, {"member": "7 layers", "note": "A film that we count as having left this phase is 0.08 J/m² lower in r²SCAN+rVV10. ZrO2's free Pbcn crystal isn't quite a minimum in r²SCAN+rVV10. ", "r²SCAN+rVV10": 6.45, "one-shot HSE06": 7.2, "HSE06": 7.11}, {"member": "8 layers", "note": "A film that we count as having left this phase is 0.10 J/m² lower in r²SCAN+rVV10. ZrO2's free Pbcn crystal isn't quite a minimum in r²SCAN+rVV10. Any faces with which it leaves its phase are passed over, so its faces needn't be those that it has at other thicknesses.", "r²SCAN+rVV10": 6.38, "one-shot HSE06": 7.13, "HSE06": 7.04}, {"member": "12 layers", "note": "A film that we count as having left this phase is 0.27 J/m² lower in r²SCAN+rVV10. ZrO2's free Pbcn crystal isn't quite a minimum in r²SCAN+rVV10. Any faces with which it leaves its phase are passed over, so its faces needn't be those that it has at other thicknesses.", "r²SCAN+rVV10": 6.9, "one-shot HSE06": 7.64}], "agreement": {"margin": 0.05, "all methods": {"on_each_member's_sign": {"agree": 4, "disagree": 0}, "on_each_pair's_order": {"agree": 6, "disagree": 0}}, "one-shot HSE06 against r²SCAN+rVV10": {"on_each_member's_sign": {"agree": 4, "disagree": 0}, "on_each_pair's_order": {"agree": 6, "disagree": 0}, "mean_difference": 0.747, "mean_absolute_difference_as_percent_of_the_mean_size": 11.3, "mean_absolute_difference_in_changes_between_members_as_percent_of_their_mean_size": 1.7}, "HSE06 against r²SCAN+rVV10": {"on_each_member's_sign": {"agree": 3, "disagree": 0}, "on_each_pair's_order": {"agree": 3, "disagree": 0}, "mean_difference": 0.68, "mean_absolute_difference_as_percent_of_the_mean_size": 10.5, "mean_absolute_difference_in_changes_between_members_as_percent_of_their_mean_size": 22.2}}}, {"quantity": "the mean surface stress, in N/m", "methods_and_checks": ["Single points, in VASP unless another code is named, on r²SCAN+rVV10 structures that the learned potential PET-MAD searched, at 0 K with static nuclei. One-shot HSE06 is HSE06's energy and levels on r²SCAN+rVV10's orbitals, without self-consistency. It hasn't been checked against measurements. A search with twice the effort, from another seed, found a lower form, by over 0.02 J/m², in 0 of 40 bare films that keep their phase. The largest gain was 0.00 J/m², or 0% of their mean surface energy. The records give the forms so found, but a film with no such start may have missed as much."], "members": [{"member": "3 layers", "note": "It has left its phase, as it was cut. ZrO2's free Pbcn crystal isn't quite a minimum in r²SCAN+rVV10. "}, {"member": "5 layers", "note": "A film that we count as having left this phase is 0.13 J/m² lower in r²SCAN+rVV10. ZrO2's free Pbcn crystal isn't quite a minimum in r²SCAN+rVV10. Any faces with which it leaves its phase are passed over, so its faces needn't be those that it has at other thicknesses.", "r²SCAN+rVV10": -0.03}, {"member": "7 layers", "note": "A film that we count as having left this phase is 0.08 J/m² lower in r²SCAN+rVV10. ZrO2's free Pbcn crystal isn't quite a minimum in r²SCAN+rVV10. ", "r²SCAN+rVV10": -1.28}, {"member": "8 layers", "note": "A film that we count as having left this phase is 0.10 J/m² lower in r²SCAN+rVV10. ZrO2's free Pbcn crystal isn't quite a minimum in r²SCAN+rVV10. Any faces with which it leaves its phase are passed over, so its faces needn't be those that it has at other thicknesses.", "r²SCAN+rVV10": -1.7}, {"member": "12 layers", "note": "A film that we count as having left this phase is 0.27 J/m² lower in r²SCAN+rVV10. ZrO2's free Pbcn crystal isn't quite a minimum in r²SCAN+rVV10. Any faces with which it leaves its phase are passed over, so its faces needn't be those that it has at other thicknesses.", "r²SCAN+rVV10": -0.15}]}]}